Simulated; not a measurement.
{"formula": "GaSeI", "space_group": "Pca2_1", "property": "spin–orbit splittings at the band edges", "method": {"name": "r²SCAN with spin–orbit coupling", "program": "dft", "known_error": "In our tests on 11 semiconductors with no atom heavier than tellurium, r²SCAN's split-off energies were typically 5% under the measured ones (in Carrier and Wei, arXiv:cond-mat/0403409), while its gaps are usually too narrow, and its spin splittings have had only one test against measurement (Sakano et al., arXiv:1205.3005)."}, "notes": ["The bands, and so the gap, were made self-consistent with spin–orbit coupling, with no atom moved.", "Coordinates of k are in the reciprocal axes of the conventional cell.", "The remaining notes are on the crystal's structure and ground state.", "The gap in r²SCAN+rVV10 is typically 20 to 30% too narrow, by our tests.", "With spin–orbit coupling a gap in r²SCAN+rVV10 is usually too narrow, so it needn't be nearer the real one than the gap without."], "values": {"r²SCAN_gap_without_the_coupling_eV": 2.41, "r²SCAN_gap_with_the_coupling_eV": 2.15, "valence_top_at": "near k = (0.02, 0, 0)", "conduction_bottom_at": "Γ", "valence_spin_splitting_meV": 10, "valence_spin_splitting_coefficient_α_eV_Å": 0.26, "conduction_spin_splitting_meV": 0, "conduction_spin_splitting_coefficient_α_eV_Å": 0.06}, "structure": {"cell": {"a": 6.697, "b": 8.971, "c": 6.379}, "sites": [["Ga", "4a", 0.0895, 0.1119, 0], ["Se", "4a", 0.0621, 0.1196, 0.3848], ["I", "4a", 0.0455, 0.644, 0.375]], "relaxed_in": "r²SCAN+rVV10", "starting_structure": "a calculated one, made by putting other elements into a structure from the Materials Project or the Crystallography Open Database and relaxing it with the learned potential PET-OMat"}, "ground_state": {"method": "r²SCAN+rVV10", "program": "dft", "energy_above_hull_meV_per_atom": 0, "magnetic_order": "none"}, "notes_on_the_results": {"notes": ["Without the coupling, neither edge is a threefold level that lies clear of the other bands, so no split-off energy is given.", "Spins at the valence edge: the band's two branches lie 10 meV apart. The edge lies 0.020 Å⁻¹ from Γ, where time reversal makes them meet, and 2.5 meV higher than the band there. Near Γ they part by 2αk, with a linear coefficient α of 0.26 eV Å along [1 0 0] and next to nothing across it. The spins keep mostly to one axis, along [0 1 0]. Their component along it makes up 100% of their squared length, with each direction of k weighted by its splitting squared. Rashba's pattern makes up 49% of the spins' squared length, with the same weights.", "Spins at the conduction edge: the band's two branches lie within 1 meV of each other. Near Γ they part by 2αk, with a linear coefficient α of 0.06 eV Å across [0 0 1] and next to nothing along it. The spins circle round the point at right angles to k, in Rashba's pattern. Their component along any one axis makes up at most 55% of their squared length, with each direction of k weighted by its splitting squared. Rashba's pattern makes up 100% of the spins' squared length, with the same weights."]}, "run_times": {"this_property": ["r²SCAN single point, 2 runs (12 atoms): 20 s (24 k-points) and 42 s (96 k-points) on 4 vCPUs (Intel Xeon).", "r²SCAN single point with band energies (12 atoms, 24 k-points, bands at 52 k-points): 21 s on 16 vCPUs (Intel Xeon).", "r²SCAN single point with band energies (12 atoms, 24 k-points, bands at 14 k-points): 23 s on 4 vCPUs (Intel Xeon).", "r²SCAN+SOC single point with band energies (12 atoms, 24 k-points, with a search for the band edges over many further k-points): 2.9 min on 16 vCPUs (Intel Xeon).", "Together these used 58 vCPU-minutes."]}}